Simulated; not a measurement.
{"material": "amorphous SiO₂/largely crystalline HfO₂ with an oxide layer of 75% Al and 25% Lu", "family": "dipole layers between amorphous silica and largely crystalline hafnia", "design": {"dopant": "Al", "codopant": "Lu", "share": 25}, "added_cations_1e14_per_cm2": {"Al": 5.44, "Lu": 1.81}, "method": "Learned potentials made this structure. NEP89 quenched the two films, and PET-MAD relaxed them, and then, with every mass set to 25 u, melted the middle of the stack at 5000 K, held it at 3200 K for 4.5 ps, cooled it to 1400 K in 9 ps and then to 100 K, and relaxed it. r²SCAN at 500 eV (PAW, Γ point, dipole correction) then relaxed it for up to 12 steps, towards 0.12 eV/Å. Atoms tagged 0 stayed where the potentials put them, and those tagged 2 moved as one body. The undoped stacks' and crystalline oxides' values were calculated beforehand in the DFT code, with the same PAW files. A threshold shift is the vacuum step of a blank, which is the same stack with a layer of HfO₂, less this stack's.", "check_against_measurements": "This method missed its check: for six elements, differences between mean shifts were 0.32 V off, where 0.25 was allowed and predicting no change gives 0.44. That supports a large change's direction, and not its size. The other quantities are unchecked. Measured with Al alone, in other stacks: +40 mV for each 10¹⁴/cm² (Suarez-Segovia et al., IEEE Electron Device Letters), and +0.12 V for 0.56 nm of its oxide (Zheng et al., IEEE Transactions on Electron Devices, 2022). No measured shift was compared for Lu.", "limits": "There is no silicon channel, gate metal or fixed charge, and the layer was put at the interface by hand. The potentials have no explicit long-range electrostatics. PET-MAD's energies favour large dipoles more than r²SCAN's do, so it probably exaggerates differences between layers. The slab's free faces can set its gap. The melt's height is fixed by an assumed volume for each oxide, which the added thickness mostly repeats.", "note": "This is one small glass. Its step scatters from glass to glass by 0.6 to 1.2 V, depending on the layer, so only the mean of many is a prediction. A state's shares are as the DFT code divides it among the atoms, and another division would give other shares.", "zero_of_the_shifts": "The blank only adds HfO₂ to HfO₂, which should shift nothing, yet its vacuum step lies 0.26 ± 0.05 V from that of the stack with no layer, for an unknown cause. So the zero of these shifts is unsure by about that much, and those from the blank were mostly more negative than the measured ones. This layer's mean shift is negative from the blank and positive from the stack with no layer, so the calculation doesn't show which way it moves a threshold.", "threshold_shift_of_all_cells_V": {"mean": -0.041, "standard_error": 0.077, "cells": 127, "mean_from_the_stack_with_no_layer": 0.223}, "r2SCAN": {"vacuum_step_hafnia_less_silica_eV": -2.317, "slab_gap_eV": 3.85, "highest_filled_state_shares": {"O": 0.92, "Si": 0.02, "Hf": 0.01, "Al": 0.01, "Lu": 0.06}, "lowest_empty_state_shares": {"O": 0.39, "Si": 0.0, "Hf": 0.6, "Al": 0.0, "Lu": 0.0}, "threshold_shift_V": 0.952, "largest_force_left_eV_per_angstrom": 0.106, "dopants": {"Al": {"effective_coordination_number": 4.33, "oxygen_bond_angstrom": 1.805, "share_of_its_oxygens_on_Si": 0.55, "share_of_its_oxygens_on_Hf": 0.45}, "Lu": {"effective_coordination_number": 5.75, "oxygen_bond_angstrom": 2.226, "share_of_its_oxygens_on_Si": 0.75, "share_of_its_oxygens_on_Hf": 0.33}}, "Si_O_Si_bridges": 39, "oxygens_on_one_Si": 18, "O_O_bonds": 0}, "structure_from_the_learned_potentials": {"cell_angstrom": [10.5, 10.5, 29.0], "elements": "O O O O O Si Si O Si Si Si Si O O O O O O Si O O O Si O Si Si O Si Si O O O O O O Si O O O O Si O O O O Si Si Si O O O Si Si Si O O O O O O O Si O O O Si O O Si Si O O Hf O O O Hf Hf O O O O Hf O O Hf O O Hf O Hf O O O Hf O O O O O Hf Hf O O O O O O O Hf O O O O O O O Hf Hf Hf Hf O O O O O Hf O O Hf Hf O O Hf Hf O O Hf Hf O Hf Hf O O O O O O O Al O Al Al Al Al Lu Lu O O O Al O O O", "tags": "00011101110100101100001110110011101000110001010010101100001001111000111112211211212111211122221112222112222221121112112221112222221211211211122111111111111111111111", "positions_angstrom": [[0.65, 7.372, 8.942], [7.923, 1.244, 9.171], [8.606, 9.774, 6.158], [8.62, 3.74, 17.657], [3.3, 10.04, 10.908], [8.097, 6.426, 10.253], [7.054, 9.508, 6.6], [6.8, 5.868, 11.215], [8.199, 2.82, 9.539], [3.577, 5.84, 14.887], [3.577, 5.791, 7.533], [4.412, 0.464, 16.238], [9.646, 9.429, 8.465], [1.666, 3.479, 5.606], [8.874, 7.862, 10.441], [0.365, 2.667, 7.704], [10.136, 4.14, 12.717], [2.181, 6.182, 14.031], [6.63, 6.561, 7.336], [2.725, 1.775, 7.227], [2.504, 6.864, 6.934], [7.392, 6.573, 8.78], [2.275, 1.512, 13.1], [1.939, 2.958, 13.698], [5.922, 4.373, 11.199], [6.426, 0.661, 8.908], [5.509, 0.674, 10.254], [10.308, 4.238, 11.128], [10.016, 9.482, 6.897], [9.395, 3.806, 5.833], [9.595, 2.946, 10.365], [9.331, 5.405, 10.48], [5.709, 9.972, 12.513], [0.58, 0.2, 6.714], [3.917, 1.437, 12.61], [1.262, 1.297, 7.717], [8.175, 3.65, 8.146], [7.003, 2.709, 5.907], [6.879, 3.394, 10.343], [2.978, 6.586, 11.356], [0.353, 3.848, 6.557], [1.536, 0.612, 9.146], [5.041, 6.431, 7.624], [1.428, 1.101, 11.774], [3.737, 4.37, 6.787], [2.354, 9.497, 14.797], [5.783, 1.675, 6.216], [3.136, 2.977, 6.222], [1.948, 0.493, 14.322], [4.432, 2.27, 5.489], [5.35, 0.427, 14.96], [7.929, 3.869, 6.559], [2.88, 5.21, 10.541], [1.744, 10.49, 10.626], [6.676, 9.743, 8.173], [6.801, 7.912, 6.431], [5.627, 1.62, 7.85], [6.175, 0.134, 5.774], [2.979, 8.877, 13.451], [0.434, 5.36, 7.174], [0.163, 8.031, 6.481], [10.185, 8.476, 9.677], [0.653, 9.278, 10.716], [4.351, 4.431, 10.747], [3.384, 9.696, 16.132], [0.928, 6.899, 7.387], [2.892, 5.455, 8.964], [7.207, 5.324, 6.449], [4.648, 0.228, 11.581], [8.237, 7.894, 14.921], [1.43, 4.443, 10.804], [3.006, 6.568, 16.24], [10.241, 2.436, 18.165], [1.499, 0.067, 21.498], [10.243, 8.172, 23.508], [0.412, 5.11, 15.447], [9.003, 5.21, 16.09], [3.246, 1.484, 21.982], [1.048, 6.842, 17.742], [10.243, 1.206, 19.861], [6.748, 0.114, 23.453], [1.389, 1.178, 17.866], [10.244, 6.732, 21.985], [3.113, 9.208, 19.153], [5.26, 0.672, 17.649], [8.522, 4.97, 19.471], [4.995, 7.847, 21.695], [0.002, 9.154, 19.315], [1.535, 10.423, 19.429], [7.166, 7.036, 15.934], [4.996, 9.32, 23.083], [8.507, 5.318, 21.499], [3.246, 0.114, 23.454], [8.492, 7.844, 21.697], [3.045, 2.555, 18.085], [3.295, 1.248, 19.745], [9.744, 2.887, 15.31], [6.742, 8.173, 23.511], [4.995, 2.598, 21.691], [6.747, 5.363, 23.454], [4.996, 4.07, 23.082], [1.414, 5.198, 19.304], [8.569, 1.151, 17.922], [10.248, 5.363, 23.458], [3.246, 5.365, 23.456], [3.246, 8.174, 23.509], [8.507, 0.067, 21.499], [1.498, 5.317, 21.499], [10.248, 0.112, 23.456], [6.853, 7.541, 18.072], [7.77, 4.488, 14.744], [8.496, 2.596, 21.696], [3.145, 6.519, 19.706], [8.586, 8.661, 17.976], [10.266, 3.888, 19.645], [1.495, 7.845, 21.698], [8.049, 7.232, 13.469], [3.497, 7.517, 17.962], [3.244, 6.735, 21.984], [6.743, 6.734, 21.985], [1.496, 9.32, 23.084], [6.854, 6.401, 19.811], [6.847, 3.843, 19.54], [6.718, 2.534, 16.043], [5.0, 0.071, 21.498], [10.248, 2.923, 23.506], [8.496, 9.318, 23.084], [6.744, 2.924, 23.507], [1.499, 2.595, 21.694], [1.498, 4.069, 23.083], [8.552, 10.219, 19.346], [3.248, 2.923, 23.508], [6.808, 9.096, 19.628], [5.016, 4.863, 19.407], [6.745, 1.486, 21.983], [10.215, 6.481, 19.898], [8.727, 6.229, 17.907], [8.499, 4.069, 23.083], [5.1, 10.142, 19.388], [6.682, 1.12, 19.779], [6.793, 2.373, 18.022], [10.247, 1.482, 21.982], [4.997, 5.32, 21.497], [4.948, 3.295, 18.087], [7.28, 1.632, 13.683], [5.164, 8.639, 17.857], [7.829, 9.45, 14.809], [4.316, 4.471, 15.124], [4.563, 6.738, 13.889], [10.033, 7.608, 18.443], [3.11, 4.033, 19.579], [1.061, 6.833, 15.664], [0.441, 3.739, 14.225], [3.11, 7.267, 12.906], [6.71, 10.468, 13.901], [5.143, 2.657, 14.402], [6.538, 5.896, 13.71], [9.627, 7.212, 15.57], [5.094, 6.169, 17.925], [1.243, 8.565, 15.43], [8.056, 2.669, 14.844], [1.4, 3.754, 17.762], [3.641, 1.899, 16.172], [5.875, 4.025, 12.771]]}, "structure_after_r2SCAN": {"cell_angstrom": [10.5, 10.5, 29.0], "elements": "O O O O O Si Si O Si Si Si Si O O O O O O Si O O O Si O Si Si O Si Si O O O O O O Si O O O O Si O O O O Si Si Si O O O Si Si Si O O O O O O O Si O O O Si O O Si Si O O Hf O O O Hf Hf O O O O Hf O O Hf O O Hf O Hf O O O Hf O O O O O Hf Hf O O O O O O O Hf O O O O O O O Hf Hf Hf Hf O O O O O Hf O O Hf Hf O O Hf Hf O O Hf Hf O Hf Hf O O O O O O O Al O Al Al Al Al Lu Lu O O O Al O O O", "tags": "00011101110100101100001110110011101000110001010010101100001001111000111112211211212111211122221112222112222221121112112221112222221211211211122111111111111111111111", "positions_angstrom": [[0.65, 7.372, 8.942], [7.923, 1.244, 9.171], [8.606, 9.774, 6.158], [8.694, 3.663, 17.394], [3.305, 9.964, 10.836], [8.092, 6.421, 10.246], [7.054, 9.508, 6.6], [6.762, 5.84, 11.162], [8.196, 2.81, 9.517], [3.641, 5.717, 14.718], [3.577, 5.791, 7.533], [4.576, 0.344, 16.006], [9.646, 9.429, 8.465], [1.666, 3.479, 5.606], [8.874, 7.85, 10.431], [0.365, 2.667, 7.704], [10.165, 4.053, 12.68], [2.227, 6.112, 13.905], [6.63, 6.561, 7.336], [2.725, 1.775, 7.227], [2.504, 6.864, 6.934], [7.392, 6.573, 8.78], [2.328, 1.417, 13.062], [2.045, 2.885, 13.626], [5.902, 4.347, 11.114], [6.426, 0.661, 8.908], [5.493, 0.692, 10.231], [10.305, 4.209, 11.093], [10.016, 9.482, 6.897], [9.395, 3.806, 5.833], [9.59, 2.927, 10.34], [9.311, 5.385, 10.496], [5.761, 9.813, 12.353], [0.58, 0.2, 6.714], [3.963, 1.299, 12.582], [1.262, 1.297, 7.717], [8.175, 3.65, 8.146], [7.003, 2.709, 5.907], [6.852, 3.367, 10.277], [2.981, 6.58, 11.277], [0.353, 3.848, 6.557], [1.536, 0.612, 9.146], [5.041, 6.431, 7.624], [1.464, 1.049, 11.748], [3.737, 4.37, 6.787], [2.401, 9.429, 14.718], [5.783, 1.675, 6.216], [3.136, 2.977, 6.222], [1.942, 0.417, 14.284], [4.432, 2.27, 5.489], [5.534, 0.269, 14.763], [7.929, 3.869, 6.559], [2.865, 5.181, 10.518], [1.751, 10.443, 10.593], [6.676, 9.743, 8.173], [6.801, 7.912, 6.431], [5.627, 1.62, 7.85], [6.175, 0.134, 5.774], [3.003, 8.836, 13.357], [0.434, 5.36, 7.174], [0.163, 8.031, 6.481], [10.179, 8.468, 9.667], [0.649, 9.255, 10.714], [4.321, 4.383, 10.727], [3.52, 9.597, 15.975], [0.928, 6.899, 7.387], [2.892, 5.455, 8.964], [7.207, 5.324, 6.449], [4.662, 0.118, 11.508], [8.383, 7.809, 14.637], [1.419, 4.424, 10.778], [3.102, 6.418, 16.087], [10.37, 2.345, 17.791], [1.633, -0.042, 21.194], [10.377, 8.063, 23.204], [0.506, 4.985, 15.318], [9.088, 5.137, 15.85], [3.38, 1.375, 21.677], [1.106, 6.692, 17.482], [10.384, 1.117, 19.539], [6.882, 0.005, 23.148], [1.527, 1.082, 17.552], [10.378, 6.623, 21.68], [3.259, 9.127, 18.903], [5.408, 0.598, 17.409], [8.641, 4.868, 19.182], [5.129, 7.738, 21.39], [0.145, 9.055, 19.025], [1.666, 10.341, 19.122], [7.288, 6.968, 15.654], [5.13, 9.211, 22.778], [8.64, 5.209, 21.194], [3.379, 0.006, 23.15], [8.626, 7.735, 21.392], [3.182, 2.466, 17.793], [3.416, 1.163, 19.454], [9.852, 2.734, 15.188], [6.876, 8.064, 23.206], [5.129, 2.489, 21.386], [6.881, 5.254, 23.149], [5.13, 3.961, 22.777], [1.536, 5.093, 18.989], [8.693, 1.062, 17.622], [10.382, 5.254, 23.154], [3.38, 5.256, 23.152], [3.38, 8.065, 23.204], [8.64, -0.042, 21.194], [1.632, 5.208, 21.194], [10.382, 0.003, 23.152], [6.992, 7.47, 17.81], [7.887, 4.376, 14.515], [8.63, 2.486, 21.392], [3.286, 6.429, 19.417], [8.732, 8.588, 17.676], [10.398, 3.793, 19.301], [1.629, 7.736, 21.393], [8.155, 7.12, 13.209], [3.664, 7.459, 17.703], [3.378, 6.626, 21.679], [6.877, 6.625, 21.68], [1.63, 9.211, 22.779], [6.983, 6.307, 19.532], [6.96, 3.749, 19.286], [6.828, 2.44, 15.789], [5.134, -0.038, 21.193], [10.381, 2.814, 23.201], [8.63, 9.21, 22.779], [6.878, 2.815, 23.203], [1.632, 2.486, 21.39], [1.632, 3.96, 22.779], [8.703, 10.139, 19.04], [3.382, 2.814, 23.203], [6.963, 9.002, 19.343], [5.142, 4.778, 19.107], [6.879, 1.376, 21.678], [10.318, 6.384, 19.612], [8.823, 6.16, 17.64], [8.633, 3.96, 22.778], [5.246, 10.044, 19.118], [6.829, 1.021, 19.503], [6.921, 2.291, 17.759], [10.381, 1.373, 21.677], [5.131, 5.211, 21.192], [5.08, 3.224, 17.794], [7.412, 1.527, 13.436], [5.319, 8.575, 17.582], [8.02, 9.368, 14.528], [4.38, 4.354, 14.947], [4.607, 6.655, 13.748], [10.145, 7.519, 18.17], [3.238, 3.946, 19.277], [1.156, 6.718, 15.503], [0.541, 3.625, 14.122], [3.156, 7.236, 12.812], [6.855, 10.361, 13.652], [5.238, 2.545, 14.201], [6.608, 5.831, 13.574], [9.751, 7.108, 15.291], [5.255, 6.106, 17.644], [1.352, 8.472, 15.409], [8.174, 2.565, 14.604], [1.55, 3.656, 17.453], [3.798, 1.771, 15.9], [5.91, 3.961, 12.674]]}, "run_times": ["melt and quench of 2 cells with the learned potential PET-MAD, 64 runs (164 atoms): 2,126 to 6,002 s each on 4 vCPUs (AMD EPYC, Intel Xeon).", "r²SCAN relaxation, 128 runs (164 atoms): 113 to 1,000 s each on 16 vCPUs (AMD EPYC, Intel Xeon).", "HSE06 single point, 4 runs (164 atoms): 379 to 558 s each on 16 vCPUs (AMD EPYC)."]}